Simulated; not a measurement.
{"property": "adsorption energy", "adsorbate": "Cl", "adsorbate_name": "chlorine atom", "adsorbate_formula": "Cl", "surface": "bare Ti(0001)", "series": ["Adsorption of single atoms on bare Ti(0001), changing the element", "Adsorption of Cl on the close-packed faces of bare metals, changing the metal"], "definition": "The energy of the slab with one adsorbate, less those of the relaxed clean slab and the free adsorbate, so that a negative one means binding. It has no zero-point, thermal or spin–orbit term.", "method": "Plane-wave PAW DFT, with a dipole correction and Gaussian smearing of 0.2 eV, extrapolated to none. r²SCAN+rVV10 relaxed the slabs at a cutoff of 570 eV with a shifted 2×2 mesh, and their energies are single points with a Γ-centred 3×3 mesh. rev-vdW-DF2, vdW-DF2 and RPBE each relaxed the lowest structure and its references again, with no search of its own (so a looser form may be lower in it) and with the slab scaled to its own lattice, at 510 eV (570 for vdW-DF2). The free adsorbate is in a box, at Γ with 0.01 eV of smearing. The DFT code's cutoffs are the middle of a smooth edge, and its single points have its search for lower electronic states. Its runs with the adsorbate are spin-polarised, with a free moment.", "slab": "The slab was cut from the bulk crystal, with 4 atomic layers. The lowest 2 are held at the bulk's places. Its cell has 64 Ti, and one adsorbate on one side, which is 0.84 per nm².", "search": "The learned potential PET-MAD with D3 and another learned potential proposed poses from 128 starts and 8 further moves. DFT took a few steps in 3 trials, and went on to relax 2. The search didn't look for reactions with the surface or for sites beneath it, which may lie lower. Starts were put in contact, so a barrier may lie between the gas and a structure here.", "known_errors": "Against 21 measured energies of atoms, CH₃, CO and NO on late transition metals, most at a higher coverage than ours, r²SCAN+rVV10 failed our check. It missed them by 0.55 eV on average (23% of their mean), always binding too strongly, and changes between like cases by 0.14 eV (38%). The other methods' errors in the energies were 20% in rev-vdW-DF2, 8% in vdW-DF2 and 8% in RPBE. For CO and NO alone r²SCAN+rVV10's error was 51%, and it put CO on another site on 4 of 5 metals where it is measured on top. None of those adsorbates had Cl. Against the RPA on its own structures, on Cu, Ru, Mo and TiN, r²SCAN+rVV10 bound molecules more strongly by 0.42 eV on average (44%, in 38 cases), and atoms and radicals by 0.45 eV (12%, in 17). rev-vdW-DF2 did so by 21% and 13%. In 70 random cases, two searches that were at least as thorough as this one differed by over 0.05 eV in five (by up to 1.2 eV, or about 50%), and in a sixth only one of them found a minimum with the molecule whole. So a lower structure is missed in a few per cent or more. In 25 cases, 1.3 to 2 times the area moved the energy by 0.02 eV on average (1%), and 0.19 at most. On ten metallic faces two more held layers moved CO's and O's energies by 0.06 eV on average (2%), and by 0.13 at most.", "notes": ["This slab's lowest state is magnetic in r²SCAN+rVV10, and more weakly so in RPBE, which wasn't checked against a measurement.", "That magnetism lowers the clean slab by 3.4 eV in r²SCAN+rVV10, which is probably much exaggerated."], "doubts": ["Some of these results are doubtful; see the notes after them."], "adsorption_energy_eV": {"r²SCAN+rVV10": -5.21, "rev-vdW-DF2": -5.17, "vdW-DF2": -4.77, "RPBE": -4.62}, "the_same_from_half_of_Cl2_eV": {"r²SCAN+rVV10": -3.9, "rev-vdW-DF2": -3.76, "vdW-DF2": -3.64, "RPBE": -3.32}, "in_r²SCAN+rVV10": {"geometry": {"about": "A bond here is a distance within 0.4 Å of the sum of two covalent radii, or 0.3 Å with H.", "binding": "It is bonded to 3 Ti of the surface, in a hollow with no atom of the next layer beneath it.", "bonds_to_the_surface": {"adsorbate Cl to surface Ti": {"ang": [2.5, 2.5, 2.5], "bond_index_ICOBI": [0.31, 0.31, 0.31]}}, "height_of_its_lowest_Cl_over_the_outermost_Ti_ang": 1.87, "largest_move_in_the_slab_but_for_H_ang": {"Ti": 0.08}, "shortest_distance_to_its_periodic_images_ang": 11.71}, "parts_of_the_energy_eV": {"straining_the_slab": 0.06, "joining_the_two_in_those_shapes": -5.27}, "rVV10's_term_within_the_whole_eV": -0.14, "bader_charges_e": {"warning": "Some basins in these runs were ill defined or lay off the nuclei, so these charges are less sure than usual.", "net_on_the_adsorbate's_atoms": -0.8, "at_its_closest_bonds_before_and_after": {"surface Ti": [-0.14, 0.09]}}, "work_function_clean_and_covered_eV": [4.06, 4.05], "d_band_centre_of_the_clean_site_from_the_fermi_level_eV": {"Ti": 1.1}, "moments_muB": {"free_adsorbate": 1.0, "clean_slab": 0.57, "slab_with_the_adsorbate": 1.74, "of_which_on_the_adsorbate_by_hirshfeld": -0.15, "sum_of_the_slab's_atoms'_sizes_clean_and_covered": [64.8, 62.5]}, "vibrations": {"about": "Harmonic and unscaled. The slab is fixed but for atoms bonded to the adsorbate (unless 6.5 or more times as heavy as their partner), so some modes are partly the slab's. The zero-point change is with all of it fixed. The adsorbed list has only modes with over 12% of their kinetic energy on the adsorbate. Modes against the surface are rough, and those under 100 cm⁻¹ aren't listed.", "adsorbed_per_cm": [308], "change_of_zero_point_energy_on_adsorption_eV": 0.03}, "other_relaxed_structures": [{"binding": "It is bonded to 3 Ti of the surface, in a hollow with an atom of the next layer beneath it.", "closest_bonds": ["adsorbate Cl to surface Ti, 2.51 Å", "adsorbate Cl to surface Ti, 2.51 Å"], "energy_from_the_same_zero_eV": -5.12}], "structure": {"about": "In Å, from the slab's nearest atom, with z along the outward normal.", "cell_ang": [[11.71, 0.0, 0.0], [-5.855, 10.141, 0.0], [0.0, 0.0, 24.0]], "adsorbate": ["Cl 0.00 1.73 1.81"], "nearest_atoms_of_the_slab": ["Ti 0.00 0.00 0.00", "Ti -1.49 2.59 0.00", "Ti 1.50 2.59 0.00", "Ti 2.97 0.02 -0.11", "Ti -2.96 0.02 -0.11", "Ti 0.00 5.15 -0.11", "Ti 1.45 0.89 -2.23", "Ti -1.45 0.89 -2.23", "Ti 0.00 3.41 -2.23", "Ti 1.46 -2.50 -0.09"]}}, "as_the_other_functionals_relaxed_it": {"rev-vdW-DF2": {"lattice_longer_by_percent": -0.4, "bond_from_its_Cl_to_Ti_ang": 2.5}, "vdW-DF2": {"lattice_longer_by_percent": 1.6, "bond_from_its_Cl_to_Ti_ang": 2.57}, "RPBE": {"lattice_longer_by_percent": 1.4, "bond_from_its_Cl_to_Ti_ang": 2.54}}, "orbital_levels_from_the_vacuum_eV": {"about": "An empty level within 1.2 eV of the vacuum is left out.", "r²SCAN+rVV10": {"free_adsorbate": {"highest_filled": -8.41, "lowest_empty": -7.13}}}, "notes_on_the_results": {"doubts": ["In rev-vdW-DF2, the DFT code gave the warning unconfirmed_state for the slab with the adsorbate.", "In rev-vdW-DF2, the DFT code gave the warning unconfirmed_state for the clean slab."]}, "runs_below": "They are those on the slab with its adsorbate, and any that ran out of memory. The references' had like inputs, and are left out with their warnings. The first steps were stopped after six on purpose, which the DFT code can call a failure.", "run_times": ["relaxations with a learned potential, and not DFT (65 atoms): 3 s on one shared H100.", "search for poses with the learned potential PET-MAD-S 1.6.0 and D3 (65 atoms): 255 s on 16 vCPUs (AMD EPYC).", "r²SCAN+rVV10 first steps from several poses in the DFT code (65 atoms): 1,057 s on 8 vCPUs (AMD EPYC).", "r²SCAN+rVV10 forces at displaced structures, for vibrations, in the DFT code (65 atoms): 3,465 s on 8 vCPUs (AMD EPYC).", "r²SCAN+rVV10 single point, 2 runs (65 atoms): 492 to 839 s each on 16 vCPUs (AMD EPYC).", "rev-vdW-DF2 relaxation (65 atoms): 590 s on 8 vCPUs (AMD EPYC).", "rev-vdW-DF2 single point (65 atoms): 850 s on 16 vCPUs (AMD EPYC).", "vdW-DF2 relaxation (65 atoms): 1,043 s on 8 vCPUs (AMD EPYC).", "vdW-DF2 single point (65 atoms): 570 s on 16 vCPUs (AMD EPYC).", "RPBE relaxation (65 atoms): 255 s on 8 vCPUs (AMD EPYC).", "RPBE single point (65 atoms): 307 s on 16 vCPUs (AMD EPYC)."]}